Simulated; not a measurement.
{"formula": "Co4AuSe8", "space_group": "F-43m", "property": "Bader charges", "method": {"name": "r²SCAN, with Bader's analysis of the density", "program": "our DFT code", "known_error": "In our tests on over 100 crystals, our DFT code's and VASP's mean charges of an element differed by 0.01 e in the median, and by about 0.3 e at most, in perchlorates, where our DFT code's match a calculation with all the electrons."}, "notes": ["A Bader charge is not an oxidation state: in a salt it's usually smaller, and in an alloy it also counts how the atoms share the space.", "Our own script averages the atoms' charges, and gives any maximum of the density on a bond between two like atoms of a non-metal or metalloid to those atoms.", "Electrons between the atoms, as in an electride, count as an atom's unless the density has a maximum there.", "The values leave out spin–orbit coupling."], "structure": {"cell": {"a": 10.058}, "sites": [["Co", "16e", 0.3782, 0.3782, 0.3782], ["Au", "4a", 0, 0, 0], ["Se", "16e", 0.1418, 0.1418, 0.1418], ["Se", "16e", 0.612, 0.612, 0.612]], "relaxed_in": "r²SCAN", "starting_structure": "a calculated one from the Alexandria database"}, "values": {"mean_charges_e": {"Co": 0.55, "Au": 0.05, "Se": -0.28}, "mean_basin_volumes_Å3": {"Co": 10.4, "Au": 24.6, "Se": 23.5}}, "ground_state": {"method": "r²SCAN", "program": "our DFT code", "energy_above_hull_meV_per_atom": 47, "magnetic_order": "none"}, "run_times": {"this_property": ["Our DFT code, r²SCAN single point with Bader charges (13 atoms, 7×7×7 k-mesh): 47 s on 4 vCPUs (Intel Xeon)."]}}